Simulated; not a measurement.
{"material": "Co(0001) on BaWO₄(101) (scheelite structure)", "family": "metal films on oxides and halides", "design": {"metal": "Co(0001)", "substrate": "BaWO4(101)"}, "interface": "Co(0001) on BaWO₄(101) (scheelite structure)", "metal_structure": "hcp", "model": "A clean film on a clean face, at 0 K. It is strained to a common cell with at least six of its atoms to a layer, and never to a smaller one or a multiple of that, even where the two lattices match, so it usually meets the face at many different sites. The work of adhesion is the work to part them, or twice the metal's surface energy if that is less. The contact angle follows from it by the Young–Dupré equation.", "method": "r²SCAN+rVV10 with PAW at 450 eV, in the DFT code. The learned potential PET-MAD searched for the face's reconstruction and the film's placing, and DFT relaxed the lowest that it found, with the ceramic's lower half held and the film's outer layers rigid. There is no dipole correction. Each material's crystal and surface energy, and an insulator's band edges, were calculated once beforehand, and aren't among this design's timed runs.", "check_against_measurements": {"summary": "The work of adhesion was compared with published wetting, mostly read at second hand (Harding 1970, Ogino 1973, Li 1992, Gladkikh 2015, and others). Nearly all is of liquid drops, whose works were divided by 0.78, the median ratio of the liquids' measured tensions to the calculated surface energies. On 46 pairs, changes were 0.73 J/m² off, against 0.84 for predicting none, but changes of substrate alone were no better than predicting none, and Fe, Co and Ni on silica came out about 1 J/m² too low. So the least change is supported only for a change of metal. A single contact angle, fitted to all pairs, does better, at 0.60. Pairs that reacted in the laboratory were left out, though some are allowed here, such as Ti on MgO. The angle was not scored, and the height and the barrier are unchecked. Three pairs that were found later, on Y₂O₃ and BaTiO₃, were missed by 0.4 to 0.6 J/m², and leave those figures nearly as they are. Only 16 of the listed crystals were compared, so the rest are unchecked, as are films of Sb, Bi and compounds.", "properties": {"work of adhesion": {"bar": "missed, with an error in a change of 0.73 J/m² where at most 0.45 was allowed, and 73% of signs right where 80% were needed", "least_change_taken_as_resolved": "0.8 J/m²"}}, "failed": {"a work of adhesion's change between two substrates": "an error in a change of 0.68 J/m², against a bar of 0.45 and 0.60 for predicting no change"}}, "warnings": ["The pair was screened for reactions by a potential with no spin, which can miss this metal's.", "There is no Hubbard U, and no spin unless the metal is a magnet, so electrons that pass to the oxide's cations are poorly described."], "work_of_adhesion_J_per_m2": 0.55, "work_to_part_J_per_m2": 0.55, "work_to_part_before_sides_relax_J_per_m2": 0.8, "work_to_part_by_PET_MAD_J_per_m2": 0.54, "given_back_as_sides_relax_J_per_m2": {"film": 0.16, "ceramic": 0.1}, "contact_angle_degrees": 142, "metal_surface_energy_J_per_m2": 2.55, "ceramic_surface_energy_mean_of_both_faces_J_per_m2": 0.69, "first_layer_above_highest_ceramic_atom_angstrom": 2.41, "first_layer_to_nearest_ceramic_atom": {"Co–Ba": {"least_angstrom": 3.06, "mean_angstrom": 3.8, "film_atoms": 15, "film_atoms_near_the_least": 4, "near_means_within_angstrom": 0.35}, "Co–O": {"least_angstrom": 2.04, "mean_angstrom": 3.13, "film_atoms": 15, "film_atoms_near_the_least": 2, "near_means_within_angstrom": 0.35}, "Co–W": {"least_angstrom": 3.48, "mean_angstrom": 4.32, "film_atoms": 15, "film_atoms_near_the_least": 4, "near_means_within_angstrom": 0.35}}, "in_the_top_angstrom_of_a_cell_of_the_bare_face": "3 O and 1 Ba", "area_angstrom2": 77.3, "film_principal_strains": [0.0193, -0.0388], "angle_as_laid_between_film_shortest_in_plane_bond_and_face_shortest_repeat_degrees": 10.7, "k_mesh": [4, 3, 1], "electron_barrier_with_HSE06_edges_eV": 2.45, "ceramic_HSE06_gap_on_its_mesh_eV": 6.33, "barrier_range_over_the_middle_atoms_eV": 0.31, "barrier_definition": "The bulk's HSE06 conduction edge, lined up on the electrostatic potential at the slab's middle atoms, less the slab's r²SCAN+rVV10 Fermi level. The range is the span of those atoms' line-ups. That span is between single sites of a thin, relaxed slab, and isn't the mean's error. In 173 test designs the innermost atoms alone moved the mean by at most about 0.25 eV.", "bulk_HSE06_and_r2SCAN_edges_seconds_on_16_CPUs": 168, "crystals": ["BaWO₄ is indexed in I41/a, with a = 5.615 Å, c = 12.570 Å, as DFT relaxed it. It started from the Materials Project's entry mp-19048, which PET-MAD relaxed first."], "structure_relaxed_by_PET_MAD": {"cell_angstrom": [[-5.314, 5.199, 0.0], [-9.554, -5.199, 0.0], [0.0, 0.0, 28.152]], "elements": ["Ba", "Ba", "O", "O", "O", "O", "O", "O", "W", "W", "O", "O", "O", "O", "W", "W", "O", "O", "O", "O", "O", "O", "Ba", "Ba", "Ba", "Ba", "O", "O", "O", "O", "O", "O", "W", "W", "O", "O", "O", "O", "W", "W", "O", "O", "O", "O", "O", "O", "Ba", "Ba", "Co", "Co", "Co", "Co", "Co", "Co", "Co", "Co", "Co", "Co", "Co", "Co", "Co", "Co", "Co", "Co", "Co", "Co", "Co", "Co", "Co", "Co", "Co", "Co", "Co", "Co", "Co", "Co", "Co", "Co", "Co", "Co", "Co", "Co", "Co", "Co", "Co", "Co", "Co", "Co", "Co", "Co", "Co", "Co", "Co", "Co", "Co", "Co", "Co", "Co", "Co", "Co", "Co", "Co", "Co", "Co", "Co", "Co", "Co", "Co"], "positions_angstrom": [[-14.29, -0.306, 5.621], [-6.856, -0.306, 5.621], [-9.397, -1.08, 5.5], [-7.277, 4.12, 5.5], [-12.181, -1.762, 5.849], [-4.746, -1.762, 5.849], [-4.798, 1.242, 6.377], [-12.232, 1.242, 6.377], [-10.581, -1.795, 6.611], [-8.46, 3.404, 6.611], [-10.093, -3.506, 6.879], [-7.972, 1.693, 6.879], [-5.365, 3.645, 7.792], [-7.485, -1.554, 7.792], [-4.781, 1.962, 7.989], [-6.901, -3.237, 7.989], [-10.613, -0.937, 8.184], [-3.179, -0.937, 8.184], [-3.159, 2.045, 8.727], [-10.593, 2.045, 8.727], [-5.85, 0.991, 9.04], [-7.97, -4.208, 9.04], [-1.073, 0.438, 9.259], [-8.507, 0.438, 9.259], [-12.126, -1.125, 10.498], [-4.694, -1.066, 10.504], [-5.239, 3.772, 10.878], [-7.386, -1.395, 11.022], [-10.015, -2.723, 10.888], [-7.887, 2.508, 10.952], [-2.793, 0.267, 12.127], [-9.886, 0.261, 12.251], [-8.441, -2.658, 11.728], [-6.301, 2.634, 11.766], [-5.596, 1.002, 11.988], [-7.691, -4.27, 11.849], [-3.403, 2.888, 13.076], [-5.369, -2.304, 12.979], [-3.178, 1.192, 13.588], [-10.226, 1.305, 13.639], [-8.719, -2.288, 13.423], [-6.512, 3.26, 13.388], [-11.318, -4.098, 14.686], [-8.722, 1.442, 14.624], [-4.5, 0.503, 14.621], [-11.504, 0.59, 14.691], [-14.2, -0.117, 14.054], [-6.894, -0.346, 13.976], [-7.588, 6.363, 16.635], [-5.9, 4.58, 16.893], [-9.469, 8.128, 16.822], [-9.95, 5.683, 16.573], [-8.171, 3.919, 16.8], [-11.707, 7.414, 16.8], [-12.205, 4.938, 16.909], [-10.475, 3.265, 16.794], [-13.986, 6.711, 16.594], [-14.462, 4.251, 16.817], [-12.727, 2.58, 16.818], [-16.346, 6.016, 16.612], [-16.754, 3.579, 16.812], [-14.925, 1.868, 16.862], [-13.231, 0.097, 16.923], [-9.016, 6.698, 18.624], [-7.3, 5.035, 18.694], [-10.817, 8.465, 18.733], [-11.272, 6.067, 18.69], [-9.551, 4.346, 18.662], [-7.783, 2.58, 18.666], [-13.597, 5.41, 18.69], [-11.788, 3.606, 18.733], [-10.018, 1.867, 18.618], [-15.86, 4.704, 18.672], [-14.069, 2.964, 18.722], [-12.273, 1.219, 18.712], [-18.095, 3.942, 18.733], [-16.35, 2.252, 18.693], [-14.568, 0.519, 18.749], [-7.691, 6.381, 20.648], [-5.92, 4.648, 20.648], [-9.462, 8.114, 20.648], [-9.956, 5.688, 20.648], [-8.185, 3.955, 20.648], [-11.727, 7.421, 20.648], [-12.221, 4.995, 20.648], [-10.45, 3.262, 20.648], [-13.992, 6.728, 20.648], [-14.486, 4.302, 20.648], [-12.715, 2.569, 20.648], [-16.257, 6.035, 20.648], [-16.751, 3.608, 20.648], [-14.98, 1.876, 20.648], [-13.209, 0.142, 20.648], [-9.036, 6.728, 22.652], [-7.265, 4.995, 22.652], [-10.808, 8.461, 22.652], [-11.301, 6.035, 22.652], [-9.53, 4.302, 22.652], [-7.759, 2.569, 22.652], [-13.567, 5.342, 22.652], [-11.795, 3.608, 22.652], [-10.024, 1.876, 22.652], [-15.832, 4.648, 22.652], [-14.06, 2.915, 22.652], [-12.289, 1.182, 22.652], [-18.097, 3.955, 22.652], [-16.326, 2.222, 22.652], [-14.554, 0.489, 22.652]]}, "structure_relaxed_by_DFT": {"cell_angstrom": [[-5.314, 5.199, 0.0], [-9.554, -5.199, 0.0], [0.0, 0.0, 28.152]], "elements": ["Ba", "Ba", "O", "O", "O", "O", "O", "O", "W", "W", "O", "O", "O", "O", "W", "W", "O", "O", "O", "O", "O", "O", "Ba", "Ba", "Ba", "Ba", "O", "O", "O", "O", "O", "O", "W", "W", "O", "O", "O", "O", "W", "W", "O", "O", "O", "O", "O", "O", "Ba", "Ba", "Co", "Co", "Co", "Co", "Co", "Co", "Co", "Co", "Co", "Co", "Co", "Co", "Co", "Co", "Co", "Co", "Co", "Co", "Co", "Co", "Co", "Co", "Co", "Co", "Co", "Co", "Co", "Co", "Co", "Co", "Co", "Co", "Co", "Co", "Co", "Co", "Co", "Co", "Co", "Co", "Co", "Co", "Co", "Co", "Co", "Co", "Co", "Co", "Co", "Co", "Co", "Co", "Co", "Co", "Co", "Co", "Co", "Co", "Co", "Co"], "positions_angstrom": [[-14.29, -0.306, 5.621], [-6.856, -0.306, 5.621], [-9.397, -1.08, 5.5], [-7.277, 4.12, 5.5], [-12.181, -1.762, 5.849], [-4.746, -1.762, 5.849], [-4.798, 1.242, 6.377], [-12.232, 1.242, 6.377], [-10.581, -1.795, 6.611], [-8.46, 3.404, 6.611], [-10.093, -3.506, 6.879], [-7.972, 1.693, 6.879], [-5.365, 3.645, 7.792], [-7.485, -1.554, 7.792], [-4.781, 1.962, 7.989], [-6.901, -3.237, 7.989], [-10.613, -0.937, 8.184], [-3.179, -0.937, 8.184], [-3.159, 2.045, 8.727], [-10.593, 2.045, 8.727], [-5.85, 0.991, 9.04], [-7.97, -4.208, 9.04], [-1.073, 0.438, 9.259], [-8.507, 0.438, 9.259], [-12.109, -1.09, 10.487], [-4.692, -1.12, 10.466], [-5.227, 3.735, 10.814], [-7.36, -1.454, 10.914], [-10.034, -2.711, 10.936], [-7.884, 2.452, 10.942], [-2.69, 0.193, 11.719], [-9.924, 0.224, 11.881], [-8.449, -2.602, 11.758], [-6.28, 2.601, 11.717], [-5.556, 0.975, 11.901], [-7.727, -4.229, 11.888], [-3.249, 2.804, 12.844], [-5.242, -2.37, 12.921], [-2.863, 1.105, 13.246], [-10.155, 1.155, 13.387], [-8.605, -2.06, 13.421], [-6.458, 3.198, 13.357], [-10.855, -4.098, 14.038], [-8.68, 1.153, 14.422], [-4.055, 0.421, 14.435], [-11.427, 0.464, 14.417], [-13.994, -0.331, 13.991], [-6.604, -0.355, 13.919], [-7.514, 6.226, 16.906], [-5.781, 4.472, 16.972], [-9.317, 7.972, 16.924], [-9.751, 5.57, 16.437], [-8.024, 3.779, 16.871], [-11.572, 7.248, 16.896], [-11.992, 4.84, 16.977], [-10.289, 3.136, 16.865], [-13.821, 6.57, 16.507], [-14.309, 4.152, 16.902], [-12.549, 2.448, 16.916], [-16.15, 5.876, 16.764], [-16.609, 3.455, 16.902], [-14.815, 1.736, 16.91], [-13.073, -0.004, 16.992], [-8.908, 6.615, 18.786], [-7.145, 4.898, 18.857], [-10.674, 8.371, 18.877], [-11.131, 5.947, 18.832], [-9.411, 4.243, 18.766], [-7.632, 2.468, 18.796], [-13.428, 5.294, 18.794], [-11.648, 3.503, 18.886], [-9.86, 1.767, 18.726], [-15.692, 4.573, 18.797], [-13.922, 2.838, 18.842], [-12.123, 1.095, 18.832], [-17.955, 3.85, 18.869], [-16.192, 2.135, 18.84], [-14.424, 0.42, 18.862], [-7.533, 6.218, 20.888], [-5.762, 4.485, 20.888], [-9.304, 7.951, 20.888], [-9.798, 5.525, 20.888], [-8.027, 3.792, 20.888], [-11.569, 7.258, 20.888], [-12.063, 4.832, 20.888], [-10.292, 3.099, 20.888], [-13.834, 6.565, 20.888], [-14.328, 4.139, 20.888], [-12.557, 2.406, 20.888], [-16.099, 5.872, 20.888], [-16.593, 3.445, 20.888], [-14.822, 1.712, 20.888], [-13.051, -0.021, 20.888], [-8.878, 6.565, 22.892], [-7.107, 4.832, 22.892], [-10.65, 8.298, 22.892], [-11.143, 5.872, 22.892], [-9.372, 4.139, 22.892], [-7.601, 2.406, 22.892], [-13.409, 5.178, 22.892], [-11.637, 3.445, 22.892], [-9.866, 1.712, 22.892], [-15.674, 4.485, 22.892], [-13.902, 2.752, 22.892], [-12.131, 1.019, 22.892], [-17.939, 3.792, 22.892], [-16.168, 2.059, 22.892], [-14.396, 0.326, 22.892]]}, "run_times": ["search of a film's placings with PET-MAD (108 atoms): 219 s on 16 vCPUs (Intel Xeon).", "r²SCAN+rVV10 relaxation of a slab (108 atoms): 2,564 s on 60 vCPUs (AMD EPYC).", "r²SCAN+rVV10 relaxation of a slab, 4 runs (48 to 60 atoms): 106 to 3,031 s each on 16 vCPUs (AMD EPYC, Intel Xeon).", "r²SCAN+rVV10 levels of a slab (108 atoms): 164 s on 60 vCPUs (Intel Xeon)."]}